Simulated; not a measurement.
{"formula": "Sc6NiTe2", "space_group": "P-62m", "property": "magnetic ground state among collinear orders", "method": {"name": "r²SCAN", "program": "dft", "known_error": "On metals with no moment on V to Ni or in an f shell in our tests, it told rightly whether a magnet has a net moment or is an antiferromagnet in 4 of 7, gave moments to 7 of 18 that have no magnetic order, and made weak magnets' moments several times too large."}, "notes": ["The moments are spins alone, and a site's is that within a sphere whose radius is about 0.4 of its atom's shortest bond.", "A label such as Sc1 counts that element's sites, in the structure's order.", "The values with spin–orbit coupling rest on a further run, with no atom moved and the spins started along c. All the others leave it out."], "caution": "Some of these results are doubtful; see the notes after them.", "values": {"magnetic_order": "ferromagnetic", "kind_of_order_is_decided_in_this_method": false, "net_moment_μB_per_formula_unit": 0.68, "magnetisation_T": 0.041, "site_moments_μB": {"Sc1": 0.06, "Sc2": 0.05, "Ni": 0.05}, "spin_polarisation_at_fermi_level_percent": -19, "with_spin_orbit": {"net_spin_moment_μB_per_formula_unit": 0.93}, "without_it_on_the_same_k_points": {"net_spin_moment_μB_per_formula_unit": 0.94}, "list_of_orders": [{"order": "parallel spins", "energy_meV_per_magnetic_atom": 0}, {"order": "no moments", "energy_meV_per_magnetic_atom": 1.1}]}, "structure": {"cell": {"a": 7.749, "c": 3.747}, "sites": [["Sc", "3f", 0.3918, 0, 0], ["Sc", "3g", 0.7632, 0, 0.5], ["Ni", "1a", 0, 0, 0], ["Te", "2d", "1/3", "2/3", 0.5]], "relaxed_in": "r²SCAN", "starting_structure": "a calculated one from the Materials Project"}, "ground_state": {"method": "r²SCAN", "program": "dft", "energy_above_hull_meV_per_atom": 0}, "notes_on_the_results": {"notes": ["By their coarse meshes of k-points, the list's energies can be several meV off.", "The polarisation is averaged over about 0.1 eV, and is negative since it favours the minority spin.", "The magnetic order is undecided, since the lowest states are too close to rank with confidence. One of them has no moments, and the values are for another. The pairs that Te bridges at over 140° are Sc–Te–Sc at 5.73 Å (142°). DFT often gives a metal weak moments that the real one lacks, so this one's may not be real.", "This is the lowest state found from eight collinear starts. The list's distances and energies, per Sc or Ni atom, are from rougher runs with fewer k-points, on the structure relaxed from parallel spins. With the full k-points, and relaxed only where that promised a gain, the best other state lies 1.0 meV per Sc or Ni atom higher."]}}